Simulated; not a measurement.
{"formula": "InAlO3", "space_group": "P6_3/mmc", "property": "point defect", "of": {"defect": "O vacancy", "site": ["O", "4f", "1/3", "2/3", 0.0917]}, "method": {"name": "r²SCAN supercell at one k-point, searched from several starting structures in PBEsol, corrected for its size, and set against HSE06's band edges", "program": "VASP 6.6.1, with our DFT code for the band edges and the permittivity, and pydefect 0.10.1 for the correction", "known_error": "Seven anion vacancies' levels were 0.6 eV from measured ones on average; formation energies were 0.5 eV off for Schottky and Frenkel pairs, nearly all in halides, and a like calculation of neutral oxygen vacancies was 0.8 eV off."}, "notes": ["The remaining notes are on the crystal's structure and ground state.", "The gap in r²SCAN is typically 20 to 30% too narrow, by our tests."], "caution": "Some of these results are doubtful; see the notes after them.", "structure": {"cell": {"a": 3.251, "c": 11.871}, "sites": [["In", "2a", 0, 0, 0], ["Al", "2c", "1/3", "2/3", 0.25], ["O", "2b", 0, 0, 0.25], ["O", "4f", "1/3", "2/3", 0.0917]], "relaxed_in": "r²SCAN", "starting_structure": "a calculated one from the Materials Project"}, "values": {"host_band_gap_eV": 4.05, "stable_charges": [2, 1, 0], "further_charges_may_be_stable": true, "transition_levels": [{"charges": "+2/+1", "above_valence_band_eV": 2.43, "below_conduction_band_eV": 1.62}, {"charges": "+1/0", "above_valence_band_eV": 2.77, "below_conduction_band_eV": 1.29}], "formation_energy_with_fermi_level_at_valence_band_top_eV": {"+2": -3.33, "+1": -0.9, "0": 1.87}, "formation_energy_with_fermi_level_in_mid_gap_eV": 0.73, "growth_for_these_energies": {"favours_the_defect": "most", "chemical_potentials_from_elements_at_0_K_eV": {"O": -3.07}, "in_equilibrium_with": ["the phases into which the crystal would decompose, in its place", "solid In₂O₃ from the Materials Project", "solid InO from Alexandria"]}, "opposite_growth": {"chemical_potentials_from_elements_at_0_K_eV": {"O": -1.1}, "in_equilibrium_with": ["the phases into which the crystal would decompose, in its place", "O₂ gas at 1000 K and 1 bar"], "adds_to_formation_energy_eV": 1.97}, "unpaired_electrons": {"+2": 0, "+1": 1, "0": 0}, "capture_of_a_carrier": {"charge_before": 1, "captures": "hole", "zero_phonon_line_eV": 2.43, "relaxation_energy_eV": 0.98, "mean_phonon_energy_meV": 51, "huang_rhys_factor": 19.2, "classical_barrier_to_nonradiative_capture_eV": 0.54, "emission_peak_if_radiative_eV": 1.45, "emission_width_at_300_K_eV": 0.61}}, "ground_state": {"method": "r²SCAN", "program": "our DFT code", "energy_above_hull_meV_per_atom": 32, "magnetic_order": "none"}, "notes_on_the_results": {"notes": ["Charges from +2 to 0 were calculated, in a supercell of 90 atoms whose images lie 9.8 Å apart. There, at one mean-value k-point, away from Γ, VASP relaxed seven defect structures with PBEsol, and then, with r²SCAN, the best at each charge that the defect held. A relaxation stops, often at its first step in the second functional, once it is predicted to gain under 4 meV more in the first or 8 meV in the second, and that gain is counted. One that runs out of steps may have up to 50 meV left. The size correction (after Kumagai and Oba) uses a static permittivity of 8.9 to 11.7 by axis. Of two sites it is on the one that is lowest at a charge of +2, by 0.54 eV in PBEsol. Its other charges were started only there, and on another site its levels may differ.", "Aligned by the mean electrostatic potential, HSE06's valence-band top lies 0.84 eV below r²SCAN's, and its conduction-band bottom 0.17 eV above r²SCAN's, whose gap is 3.05 eV with the supercell's settings. Unless it is said below, a deep level stays put while those edges move, so its depth changes by that edge's shift.", "At a charge of +2, its nearest Al (at first 1.88 Å away) moves about 0.35 Å outwards, and its 3 nearest In (at first 2.17 Å away) move about 0.15 Å outwards. At a charge of +1, with one unpaired electron and 65% of the atoms' spin on three In and three O, its nearest Al (at first 1.88 Å away) moves about 0.3 Å outwards, and its 3 nearest In (at first 2.17 Å away) move by under 0.05 Å on average. At a charge of 0, its nearest Al (at first 1.88 Å away) moves about 0.25 Å outwards, and its 3 nearest In (at first 2.17 Å away) move about 0.15 Å inwards.", "These energies put the crystal 32 meV per atom above its competing phases of other formulas, so it is taken as level with them, which narrows the chemical potentials' range or fixes them.", "At a charge of +1 the defect can capture a hole from the valence-band top, which frees 2.43 eV. The atoms then move, by 3.3 amu^½ Å in mass-weighted distance, and give 0.98 eV to phonons, so the emission peaks at 1.45 eV. Of that relaxation, 0.30 eV is the correction for the cell's size, mostly for the ions' polarisation beyond it. The motion and its forces are only those within the cell. By the forces that set off that motion, the phonons' mean energy is 51 meV, and so the Huang–Rhys factor is 19. That makes the band 0.53 eV wide at half its height in the cold, and 0.61 eV at 300 K. The two states' parabolas cross 0.54 eV up, which is the classical barrier to capture without light. Any error in HSE06's gap passes into these energies. Stiff modes rule the phonons' mean energy, so the Huang–Rhys factor is a lower bound. The hole is taken from its band's edge, though by this method it first traps itself in this crystal, by 0.68 eV, which would lower the zero-phonon line by as much. In our tests in GaN, this method's emission peaks were 0.15 to 0.9 eV too low.", "No run was made at a negative charge, since the search stops where PBEsol shows no level of the defect's own for more electrons, so such a state isn't ruled out.", "O₂ is taken as no richer than at 1000 K and 1 bar, and all else is at 0 K. With the Fermi level less than 1.66 eV above the valence-band top its energy is below zero, so it would form until it had pushed the Fermi level back.", "HSE06 often makes so wide a gap too narrow, by a few tenths of an eV or, in the widest, by over 2 eV, so levels may lie further from one edge or both than is given, and one just inside the true gap may be missed. The edges' error also passes into the formation energies of charged states, and of those with a shallow or localised carrier.", "The remaining notes are on the crystal's structure and ground state.", "An estimate puts this formula's other structure higher. It rests on a stored DFT result in our DFT code's r²SCAN+rVV10, shifted by a fit to the scale of our DFT code's r²SCAN. Only the shift depends on a structure that a learned potential relaxed."]}, "run_times": {"this_property": ["Our DFT code, r²SCAN single point (10 atoms, 98 k-points): 3 s on 4 vCPUs (AMD EPYC 9R45).", "Our DFT code, HSE06 single point with band energies (10 atoms, 72 k-points, bands at 1 k-point): 7 s on 16 vCPUs (AMD EPYC).", "Our DFT code, r²SCAN single point with band energies (10 atoms, 243 k-points, bands at 4 k-points): 6 s on 4 vCPUs (AMD EPYC 7R13).", "Our DFT code, r²SCAN DFPT Γ-point phonons, permittivity and Born charges with their ground state (10 atoms, 98 k-points, further k-points of its own for the field's response): 20 s on 4 vCPUs (AMD EPYC 9R45).", "pydefect, finite-size charge corrections, 9 runs: 2 to 4 s each on 4 vCPUs (AMD EPYC), summing to 22 s.", "Its runs, timed or not, include those on the perfect crystal, and any on an element, but not those behind its hull of competing phases."]}}